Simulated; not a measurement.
{"material": "amorphous SiO₂/largely crystalline HfO₂ with an oxide layer of 75% Zr and 25% Pr", "family": "dipole layers between amorphous silica and largely crystalline hafnia", "design": {"dopant": "Pr", "codopant": "Zr", "share": 75}, "added_cations_1e14_per_cm2": {"Pr": 1.81, "Zr": 5.44}, "method": "Learned potentials made this structure. NEP89 quenched the two films, and PET-MAD relaxed them, and then, with every mass set to 25 u, melted the middle of the stack at 5000 K, held it at 3200 K for 4.5 ps, cooled it to 1400 K in 9 ps and then to 100 K, and relaxed it. r²SCAN in our DFT code at 500 eV (PAW, Γ point, dipole correction) then relaxed it for up to 12 steps, towards 0.12 eV/Å. Atoms tagged 0 stayed where the potentials put them, and those tagged 2 moved as one body. The undoped stacks' and crystalline oxides' values were calculated beforehand in our DFT code, with the same PAW files. A threshold shift is the vacuum step of a blank, which is the same stack with a layer of HfO₂, less this stack's. The learned potential is poor for open 4f shells, so it melted La in place of Pr, and only the DFT relaxation tells the two apart. There Pr is trivalent, with its 4f electrons held in the core, so their levels are left out of the gap.", "check_against_measurements": "This method missed its check: for six elements, differences between mean shifts were 0.32 V off, where 0.25 was allowed and predicting no change gives 0.44. That supports a large change's direction, and not its size. The other quantities are unchecked. No measured shift was compared for Pr. No measured shift was compared for Zr.", "limits": "There is no silicon channel, gate metal or fixed charge, and the layer was put at the interface by hand. The potentials have no explicit long-range electrostatics. PET-MAD's energies favour large dipoles more than r²SCAN's do, so it probably exaggerates differences between layers. The slab's free faces can set its gap. The melt's height is fixed by an assumed volume for each oxide, which the added thickness mostly repeats.", "note": "This is one small glass. Its step scatters from glass to glass by 0.6 to 1.2 V, depending on the layer, so only the mean of many is a prediction. A state's shares are as our DFT code divides it among the atoms, and another division would give other shares.", "caution": "Some of these results are doubtful; see the notes after them.", "zero_of_the_shifts": "The blank only adds HfO₂ to HfO₂, which should shift nothing, yet its vacuum step lies 0.26 ± 0.05 V from that of the stack with no layer, for an unknown cause. So the zero of these shifts is unsure by about that much, and those from the blank were mostly more negative than the measured ones.", "threshold_shift_of_all_cells_V": {"mean": -0.261, "standard_error": 0.068, "cells": 128, "mean_from_the_stack_with_no_layer": 0.004}, "r2SCAN": {"vacuum_step_hafnia_less_silica_eV": -0.887, "slab_gap_eV": 4.092, "highest_filled_state_shares": {"Si": 0.0, "O": 0.95, "Hf": 0.05, "Zr": 0.0, "Pr": 0.0}, "lowest_empty_state_shares": {"Si": 0.01, "O": 0.34, "Hf": 0.24, "Zr": 0.36, "Pr": 0.05}, "threshold_shift_V": -1.03, "largest_force_left_eV_per_angstrom": 0.095, "dopants": {"Pr": {"effective_coordination_number": 6.55, "oxygen_bond_angstrom": 2.47, "share_of_its_oxygens_on_Si": 0.13, "share_of_its_oxygens_on_Hf": 1.0}, "Zr": {"effective_coordination_number": 4.93, "oxygen_bond_angstrom": 2.07, "share_of_its_oxygens_on_Si": 0.35, "share_of_its_oxygens_on_Hf": 0.57}}, "Si_O_Si_bridges": 42, "oxygens_on_one_Si": 12, "O_O_bonds": 0}, "structure_from_the_learned_potentials": {"cell_angstrom": [10.5, 10.5, 29.0], "elements": "Si Si O O Si O Si O O O O O Si O O O Si O O O O Si O O Si O O O O O Si O O O O O O Si O O Si O O O Si O O O O O O Si O Si O O O Si O Si Si O Si Si Si Si Si O Si O Si O O O O Hf O Hf O O Hf O O Hf Hf Hf O Hf Hf O Hf O O O O O O O O Hf Hf O O O Hf Hf O Hf O O O O O Hf O O Hf Hf O O O Hf O O O O O Hf O O O Hf Hf O O O O Hf Hf Hf O O O O O Zr Zr O O O O O O O Pr O O Zr O O O Zr O Zr Zr O Pr", "tags": "11101100101010010100111100111001100011101110011100100000011110100000011022212222111112112111122221212221221222112112221111211121112221221121212111111111111111111111111", "positions_angstrom": [[7.762, 6.817, 13.527], [5.734, 4.888, 12.172], [9.35, 7.846, 9.888], [8.092, 8.083, 7.647], [0.086, 2.244, 8.84], [5.802, 2.512, 15.62], [3.524, 4.917, 7.673], [3.116, 3.634, 6.728], [0.096, 0.619, 9.24], [4.098, 6.416, 5.181], [3.572, 2.328, 13.442], [0.769, 2.7, 5.752], [10.284, 2.124, 11.744], [2.774, 8.664, 6.151], [2.64, 6.227, 7.314], [7.584, 1.679, 9.678], [5.498, 5.743, 5.813], [3.013, 4.148, 15.892], [1.29, 6.825, 5.225], [4.812, 10.078, 5.745], [1.686, 9.168, 10.318], [3.128, 5.582, 10.684], [0.688, 0.69, 11.82], [0.307, 3.188, 12.842], [6.309, 0.128, 5.939], [5.06, 5.32, 7.32], [2.782, 8.778, 12.599], [1.648, 5.383, 11.28], [3.369, 4.759, 9.289], [6.863, 2.955, 7.382], [2.055, 2.389, 6.708], [5.096, 1.59, 9.186], [10.231, 6.351, 16.255], [10.346, 6.828, 7.566], [1.585, 2.335, 8.266], [8.13, 5.674, 8.66], [6.53, 4.641, 10.764], [7.543, 0.887, 11.129], [7.817, 7.558, 14.974], [6.619, 6.899, 5.757], [8.095, 8.254, 10.886], [6.046, 3.614, 13.145], [3.446, 7.169, 10.497], [3.594, 10.123, 8.18], [2.75, 7.057, 5.92], [6.31, 6.178, 13.053], [8.786, 1.578, 11.911], [4.319, 9.687, 10.574], [6.418, 1.572, 5.18], [9.166, 7.465, 5.325], [10.444, 2.894, 10.314], [3.431, 10.082, 6.574], [10.021, 4.987, 5.815], [7.791, 7.989, 6.04], [2.642, 0.963, 6.21], [6.151, 4.342, 5.206], [6.517, 0.387, 7.524], [3.109, 8.657, 11.026], [2.659, 1.076, 10.173], [1.279, 0.221, 10.318], [4.012, 0.422, 9.527], [9.66, 3.036, 7.735], [7.704, 5.637, 10.259], [9.029, 7.041, 8.486], [10.364, 6.546, 5.955], [6.956, 3.012, 5.749], [6.589, 1.735, 8.41], [8.534, 3.008, 5.353], [9.867, 3.431, 6.16], [9.031, 3.737, 16.065], [9.672, 4.962, 16.945], [7.341, 9.453, 5.487], [5.975, 7.408, 23.814], [8.368, 9.156, 21.807], [3.168, 0.407, 23.761], [4.806, 3.834, 16.968], [5.646, 2.157, 22.003], [9.784, 0.403, 22.292], [5.975, 0.408, 23.814], [3.118, 9.158, 21.804], [5.845, 0.875, 16.993], [8.424, 5.484, 17.847], [3.134, 3.876, 18.39], [3.901, 2.216, 19.533], [0.864, 0.091, 18.755], [7.119, 9.156, 23.391], [2.366, 10.428, 14.757], [1.739, 2.77, 17.347], [4.533, 7.407, 22.287], [3.799, 1.745, 17.284], [5.429, 9.147, 19.623], [9.886, 10.022, 14.978], [1.305, 8.202, 15.519], [5.646, 5.656, 22.002], [3.117, 2.158, 21.805], [0.726, 0.404, 23.817], [3.117, 5.66, 21.805], [5.097, 0.05, 15.241], [8.416, 3.908, 23.766], [9.55, 8.323, 16.119], [1.871, 5.654, 23.392], [5.975, 3.908, 23.816], [0.396, 9.156, 22.004], [8.266, 7.942, 12.477], [7.12, 5.656, 23.392], [1.87, 2.155, 23.392], [0.532, 4.345, 17.556], [7.12, 2.156, 23.392], [0.725, 3.905, 23.82], [3.166, 3.907, 23.76], [10.485, 1.491, 17.63], [4.376, 7.462, 20.117], [8.367, 2.158, 21.808], [8.234, 5.887, 19.789], [4.508, 0.372, 20.142], [3.167, 7.407, 23.763], [9.783, 7.405, 22.292], [4.534, 3.908, 22.288], [6.974, 7.595, 19.544], [9.11, 4.05, 20.094], [10.222, 9.116, 17.927], [3.599, 5.695, 19.451], [0.395, 5.655, 22.005], [5.127, 9.454, 17.634], [2.331, 6.399, 18.077], [3.765, 7.47, 15.905], [0.395, 2.155, 22.007], [3.328, 9.46, 16.144], [4.531, 3.972, 20.291], [0.955, 2.315, 15.454], [0.727, 7.405, 23.817], [1.872, 9.154, 23.391], [9.783, 3.904, 22.293], [9.556, 7.298, 20.09], [8.416, 7.407, 23.767], [8.416, 0.406, 23.765], [2.371, 9.79, 17.804], [8.6, 8.991, 19.287], [4.535, 0.408, 22.289], [1.182, 9.236, 13.718], [5.645, 9.158, 22.001], [9.743, 0.184, 20.065], [8.367, 5.659, 21.807], [7.986, 8.492, 17.352], [5.105, 5.537, 18.127], [1.998, 3.354, 14.124], [0.107, 5.678, 12.505], [5.85, 2.502, 18.394], [7.794, 9.823, 10.762], [7.078, 10.336, 19.406], [1.942, 1.769, 19.213], [0.274, 7.54, 13.044], [1.396, 5.278, 14.224], [8.65, 5.433, 13.768], [6.13, 7.165, 16.733], [9.033, 5.446, 11.162], [8.055, 2.021, 14.404], [7.451, 3.918, 14.697], [7.869, 1.029, 16.983], [6.996, 7.142, 10.439], [6.243, 0.996, 12.081], [5.32, 1.578, 13.769], [4.165, 5.02, 11.841], [2.025, 6.324, 16.131], [9.413, 1.432, 15.703], [6.184, 4.969, 15.86], [8.23, 2.074, 19.336]]}, "structure_after_r2SCAN": {"cell_angstrom": [10.5, 10.5, 29.0], "elements": "Si Si O O Si O Si O O O O O Si O O O Si O O O O Si O O Si O O O O O Si O O O O O O Si O O Si O O O Si O O O O O O Si O Si O O O Si O Si Si O Si Si Si Si Si O Si O Si O O O O Hf O Hf O O Hf O O Hf Hf Hf O Hf Hf O Hf O O O O O O O O Hf Hf O O O Hf Hf O Hf O O O O O Hf O O Hf Hf O O O Hf O O O O O Hf O O O Hf Hf O O O O Hf Hf Hf O O O O O Zr Zr O O O O O O O Pr O O Zr O O O Zr O Zr Zr O Pr", "tags": "11101100101010010100111100111001100011101110011100100000011110100000011022212222111112112111122221212221221222112112221111211121112221221121212111111111111111111111111", "positions_angstrom": [[7.755, 6.754, 13.476], [5.71, 4.843, 12.124], [9.353, 7.826, 9.891], [8.092, 8.083, 7.647], [0.083, 2.223, 8.82], [5.809, 2.449, 15.54], [3.524, 4.917, 7.673], [3.116, 3.634, 6.728], [0.107, 0.594, 9.194], [4.098, 6.416, 5.181], [3.585, 2.292, 13.342], [0.769, 2.7, 5.752], [10.276, 2.072, 11.71], [2.774, 8.664, 6.151], [2.64, 6.227, 7.314], [7.604, 1.669, 9.654], [5.498, 5.743, 5.813], [3.005, 4.074, 15.768], [1.29, 6.825, 5.225], [4.812, 10.078, 5.745], [1.703, 9.141, 10.249], [3.122, 5.572, 10.652], [0.683, 0.638, 11.774], [0.296, 3.138, 12.797], [6.309, 0.128, 5.939], [5.06, 5.32, 7.32], [2.761, 8.718, 12.538], [1.622, 5.397, 11.193], [3.375, 4.728, 9.276], [6.863, 2.955, 7.382], [2.055, 2.389, 6.708], [5.101, 1.588, 9.187], [10.312, 6.268, 16.142], [10.346, 6.828, 7.566], [1.585, 2.335, 8.266], [8.13, 5.674, 8.66], [6.485, 4.622, 10.7], [7.548, 0.849, 11.085], [7.817, 7.461, 14.933], [6.619, 6.899, 5.757], [8.078, 8.229, 10.864], [6.043, 3.568, 13.076], [3.474, 7.147, 10.439], [3.594, 10.123, 8.18], [2.75, 7.057, 5.92], [6.305, 6.131, 12.99], [8.794, 1.506, 11.882], [4.326, 9.669, 10.553], [6.418, 1.572, 5.18], [9.166, 7.465, 5.325], [10.43, 2.856, 10.293], [3.431, 10.082, 6.574], [10.021, 4.987, 5.815], [7.791, 7.989, 6.04], [2.642, 0.963, 6.21], [6.151, 4.342, 5.206], [6.517, 0.387, 7.524], [3.116, 8.626, 10.975], [2.661, 1.061, 10.166], [1.287, 0.191, 10.27], [4.02, 0.416, 9.526], [9.66, 3.036, 7.735], [7.671, 5.62, 10.236], [9.029, 7.041, 8.486], [10.364, 6.546, 5.955], [6.956, 3.012, 5.749], [6.589, 1.735, 8.41], [8.534, 3.008, 5.353], [9.867, 3.431, 6.16], [9.002, 3.711, 16.014], [9.668, 4.939, 16.879], [7.341, 9.453, 5.487], [5.794, 7.337, 23.667], [8.186, 9.086, 21.66], [2.986, 0.336, 23.614], [4.795, 3.769, 16.86], [5.465, 2.087, 21.856], [9.603, 0.333, 22.145], [5.793, 0.337, 23.667], [2.936, 9.087, 21.658], [5.82, 0.791, 16.91], [8.4, 5.576, 17.687], [3.097, 3.795, 18.241], [3.851, 2.14, 19.395], [0.827, -0.018, 18.654], [6.937, 9.086, 23.244], [2.35, 10.429, 14.636], [1.662, 2.71, 17.26], [4.352, 7.336, 22.14], [3.809, 1.662, 17.184], [5.315, 9.079, 19.493], [9.878, 9.953, 14.906], [1.367, 8.183, 15.402], [5.465, 5.586, 21.855], [2.936, 2.088, 21.658], [0.544, 0.333, 23.67], [2.936, 5.59, 21.658], [5.089, 0.002, 15.136], [8.234, 3.837, 23.619], [9.563, 8.244, 16.039], [1.689, 5.584, 23.245], [5.793, 3.838, 23.669], [0.214, 9.085, 21.857], [8.229, 7.92, 12.453], [6.938, 5.586, 23.245], [1.689, 2.084, 23.245], [0.424, 4.222, 17.594], [6.938, 2.085, 23.246], [0.544, 3.834, 23.673], [2.984, 3.836, 23.613], [10.445, 1.359, 17.514], [4.249, 7.4, 19.976], [8.185, 2.087, 21.661], [8.036, 5.811, 19.64], [4.377, 0.286, 20.001], [2.986, 7.337, 23.616], [9.601, 7.334, 22.145], [4.352, 3.837, 22.141], [6.829, 7.552, 19.281], [8.925, 4.004, 19.925], [10.225, 8.95, 17.872], [3.536, 5.619, 19.295], [0.214, 5.584, 21.858], [5.047, 9.357, 17.49], [2.345, 6.299, 17.846], [3.838, 7.426, 15.736], [0.213, 2.085, 21.86], [3.313, 9.406, 16.006], [4.419, 3.908, 20.159], [0.91, 2.285, 15.365], [0.545, 7.334, 23.67], [1.69, 9.083, 23.244], [9.601, 3.834, 22.146], [9.358, 7.219, 19.968], [8.235, 7.337, 23.62], [8.235, 0.335, 23.618], [2.32, 9.75, 17.645], [8.504, 8.93, 19.128], [4.353, 0.338, 22.142], [1.159, 9.234, 13.635], [5.464, 9.087, 21.854], [9.622, 0.114, 19.909], [8.185, 5.588, 21.66], [7.956, 8.575, 17.177], [5.124, 5.445, 18.066], [2.016, 3.286, 14.043], [0.097, 5.65, 12.451], [5.836, 2.448, 18.302], [7.792, 9.793, 10.704], [6.95, 10.288, 19.226], [1.893, 1.679, 19.072], [0.227, 7.499, 13.02], [1.438, 5.226, 14.086], [8.652, 5.377, 13.709], [6.132, 7.122, 16.68], [8.989, 5.42, 11.143], [8.043, 1.994, 14.311], [7.44, 3.882, 14.642], [7.844, 1.018, 16.868], [6.975, 7.129, 10.406], [6.234, 0.954, 12.003], [5.319, 1.527, 13.692], [4.135, 5.004, 11.824], [2.109, 6.29, 15.905], [9.39, 1.37, 15.597], [6.132, 4.925, 15.75], [8.189, 1.971, 19.167]]}, "notes_on_the_results": {"known_limit": "Where our DFT code holds a lanthanide's 4f shell in the core, it uses pslibrary's PAW files with an added f projector. That projector was set by agreement with VASP, so a repeat in VASP isn't wholly independent. "}, "run_times": ["melt and quench of 2 cells with the learned potential PET-MAD, 64 runs (167 atoms): 2,138 to 7,939 s each on 4 vCPUs (AMD EPYC, Intel Xeon).", "r²SCAN relaxation in our DFT code, 128 runs (167 atoms): 136 to 1,283 s each on 16 vCPUs (AMD EPYC, Intel Xeon).", "HSE06 single point in our DFT code, 4 runs (167 atoms): 531 to 1,352 s each on 16 vCPUs (AMD EPYC, Intel Xeon)."]}